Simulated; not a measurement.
{"formula": "Sr4V2O9", "space_group": "P-3c1", "property": "shifts of the vibrations at Γ with pressure", "method": {"name": "harmonic modes at Γ, from force constants by perturbation theory in r²SCAN, in cells with 2% less and more volume, with the shape and atoms relaxed", "program": "The DFT code, with our own scripts for the modes and their slopes", "known_error": "In our tests on 14 insulators without moments, half of 62 measured slopes, all under 10 cm⁻¹ per GPa, were met within 0.4, and nine in ten within 1.1."}, "notes": ["A Grüneisen parameter is −d ln ν/d ln V, and a slope is that times the frequency over the bulk modulus, both at zero pressure and 0 K.", "A line whose frequency is imaginary or zero is given no shift.", "Under 50 cm⁻¹ neither a Grüneisen parameter nor a slope counts as a value, since a small error in the forces can change them much.", "In our tests, two codes' Grüneisen parameters differed by up to 0.15 for lines above 170 cm⁻¹, and mostly by up to 0.4 for those from 90 to 150, and none under 90 was compared. For a line near 90 cm⁻¹ that pressure softens fast, they were −5.9 and −4.4.", "Polar modes are taken at their transverse frequencies.", "A negative frequency is an imaginary one.", "The remaining notes are on the crystal's structure and ground state.", "In our tests on thirteen oxides of pentavalent V, the gap in r²SCAN was from 13% narrower than the measured one to 30% wider, and more often wider."], "caution": "Some of these results are doubtful; see the notes after them.", "structure": {"cell": {"a": 5.773, "c": 14.731}, "sites": [["Sr", "4d", "1/3", "2/3", 0.035], ["Sr", "4d", "1/3", "2/3", 0.2995], ["V", "4c", 0, 0, 0.1499], ["O", "6f", 0.243, 0, 0.25], ["O", "12g", 0.0472, 0.2957, 0.9062]], "relaxed_in": "r²SCAN", "starting_structure": "a guess, made by putting other elements into a known structure and scaling its cell"}, "values": {"highest_mode_slope_cm-1_per_GPa": null, "highest_mode_gruneisen_parameter": null, "least_gruneisen_parameter_of_modes_from_50_cm-1": null, "modes": [{"frequency_cm-1": -61, "symmetry": "Eu", "allowed_in": "infrared", "gruneisen_parameter": null, "slope_cm-1_per_GPa": null, "kinetic_energy_and_motion": "V 43%, Sr 30%, O 28%"}, {"frequency_cm-1": -36, "symmetry": "Eg", "allowed_in": "Raman", "gruneisen_parameter": null, "slope_cm-1_per_GPa": null, "kinetic_energy_and_motion": "V 49%, O 38%"}, {"frequency_cm-1": 35, "symmetry": "A2u", "allowed_in": "infrared", "gruneisen_parameter": null, "slope_cm-1_per_GPa": null, "kinetic_energy_and_motion": "O 51%, Sr 32%, V 17%"}, {"frequency_cm-1": 54, "symmetry": "Eg", "allowed_in": "Raman", "gruneisen_parameter": null, "slope_cm-1_per_GPa": null, "kinetic_energy_and_motion": "Sr 55%, O 27%, V 17%"}, {"frequency_cm-1": 58, "symmetry": "A2g", "allowed_in": "neither Raman nor infrared", "gruneisen_parameter": null, "slope_cm-1_per_GPa": null, "kinetic_energy_and_motion": "O 48%, V 27%, Sr 25%"}, {"frequency_cm-1": 80, "symmetry": "Eu", "allowed_in": "infrared", "gruneisen_parameter": null, "slope_cm-1_per_GPa": null, "kinetic_energy_and_motion": "Sr 64%, O 34%"}, {"frequency_cm-1": 86, "symmetry": "A1g", "allowed_in": "Raman", "gruneisen_parameter": null, "slope_cm-1_per_GPa": null, "kinetic_energy_and_motion": "Sr 96%"}, {"frequency_cm-1": 110, "symmetry": "A2g", "allowed_in": "neither Raman nor infrared", "gruneisen_parameter": null, "slope_cm-1_per_GPa": null, "kinetic_energy_and_motion": "Sr 67%, O 20%"}, {"frequency_cm-1": 119, "symmetry": "A2g", "allowed_in": "neither Raman nor infrared", "gruneisen_parameter": null, "slope_cm-1_per_GPa": null, "kinetic_energy_and_motion": "Sr 94%"}, {"frequency_cm-1": 121, "symmetry": "A1u", "allowed_in": "neither Raman nor infrared", "gruneisen_parameter": null, "slope_cm-1_per_GPa": null, "kinetic_energy_and_motion": "Sr 92%"}, {"frequency_cm-1": 122, "symmetry": "Eu", "allowed_in": "infrared", "gruneisen_parameter": null, "slope_cm-1_per_GPa": null, "kinetic_energy_and_motion": "Sr 78%"}, {"frequency_cm-1": 125, "symmetry": "Eg", "allowed_in": "Raman", "gruneisen_parameter": null, "slope_cm-1_per_GPa": null, "kinetic_energy_and_motion": "Sr 64%, O 35%"}, {"frequency_cm-1": 151, "symmetry": "A2u", "allowed_in": "infrared", "gruneisen_parameter": null, "slope_cm-1_per_GPa": null, "kinetic_energy_and_motion": "Sr 92%"}, {"frequency_cm-1": 152, "symmetry": "A1g", "allowed_in": "Raman", "gruneisen_parameter": null, "slope_cm-1_per_GPa": null, "kinetic_energy_and_motion": "Sr 97%"}, {"frequency_cm-1": 156, "symmetry": "Eu", "allowed_in": "infrared", "gruneisen_parameter": null, "slope_cm-1_per_GPa": null, "kinetic_energy_and_motion": "O 47%, Sr 47%"}, {"frequency_cm-1": 157, "symmetry": "Eg", "allowed_in": "Raman", "gruneisen_parameter": null, "slope_cm-1_per_GPa": null, "kinetic_energy_and_motion": "Sr 89%"}, {"frequency_cm-1": 161, "symmetry": "A1u", "allowed_in": "neither Raman nor infrared", "gruneisen_parameter": null, "slope_cm-1_per_GPa": null, "kinetic_energy_and_motion": "Sr 97%"}, {"frequency_cm-1": 173, "symmetry": "Eg", "allowed_in": "Raman", "gruneisen_parameter": null, "slope_cm-1_per_GPa": null, "kinetic_energy_and_motion": "Sr 63%, O 33%"}, {"frequency_cm-1": 203, "symmetry": "A1g", "allowed_in": "Raman", "gruneisen_parameter": null, "slope_cm-1_per_GPa": null, "kinetic_energy_and_motion": "O 86%; bends V₂O₉ groups"}, {"frequency_cm-1": 205, "symmetry": "Eu", "allowed_in": "infrared", "gruneisen_parameter": null, "slope_cm-1_per_GPa": null, "kinetic_energy_and_motion": "Sr 74%"}, {"frequency_cm-1": 205, "symmetry": "Eg", "allowed_in": "Raman", "gruneisen_parameter": null, "slope_cm-1_per_GPa": null, "kinetic_energy_and_motion": "Sr 70%, O 18%"}, {"frequency_cm-1": 219, "symmetry": "Eu", "allowed_in": "infrared", "gruneisen_parameter": null, "slope_cm-1_per_GPa": null, "kinetic_energy_and_motion": "O 58%, Sr 29%"}, {"frequency_cm-1": 224, "symmetry": "Eg", "allowed_in": "Raman", "gruneisen_parameter": null, "slope_cm-1_per_GPa": null, "kinetic_energy_and_motion": "O 61%, Sr 26%"}, {"frequency_cm-1": 240, "symmetry": "A1u", "allowed_in": "neither Raman nor infrared", "gruneisen_parameter": null, "slope_cm-1_per_GPa": null, "kinetic_energy_and_motion": "O 78%, V 19%; bends V₂O₉ groups"}, {"frequency_cm-1": 251, "symmetry": "A2g", "allowed_in": "neither Raman nor infrared", "gruneisen_parameter": null, "slope_cm-1_per_GPa": null, "kinetic_energy_and_motion": "O 76%, V 18%"}, {"frequency_cm-1": 282, "symmetry": "A2u", "allowed_in": "infrared", "gruneisen_parameter": null, "slope_cm-1_per_GPa": null, "kinetic_energy_and_motion": "O 78%, V 17%; turns V₂O₉ groups"}, {"frequency_cm-1": 291, "symmetry": "Eg", "allowed_in": "Raman", "gruneisen_parameter": null, "slope_cm-1_per_GPa": null, "kinetic_energy_and_motion": "O 81%; bends V₂O₉ groups"}, {"frequency_cm-1": 300, "symmetry": "Eu", "allowed_in": "infrared", "gruneisen_parameter": null, "slope_cm-1_per_GPa": null, "kinetic_energy_and_motion": "O 80%; bends V₂O₉ groups"}, {"frequency_cm-1": 308, "symmetry": "A2g", "allowed_in": "neither Raman nor infrared", "gruneisen_parameter": null, "slope_cm-1_per_GPa": null, "kinetic_energy_and_motion": "O 90%; bends V₂O₉ groups"}, {"frequency_cm-1": 308, "symmetry": "A2u", "allowed_in": "infrared", "gruneisen_parameter": null, "slope_cm-1_per_GPa": null, "kinetic_energy_and_motion": "O 91%; bends V₂O₉ groups"}, {"frequency_cm-1": 317, "symmetry": "A1g", "allowed_in": "Raman", "gruneisen_parameter": null, "slope_cm-1_per_GPa": null, "kinetic_energy_and_motion": "V 55%, O 44%; bends V₂O₉ groups"}, {"frequency_cm-1": 326, "symmetry": "Eg", "allowed_in": "Raman", "gruneisen_parameter": null, "slope_cm-1_per_GPa": null, "kinetic_energy_and_motion": "O 93%; bends V₂O₉ groups"}, {"frequency_cm-1": 328, "symmetry": "A1u", "allowed_in": "neither Raman nor infrared", "gruneisen_parameter": null, "slope_cm-1_per_GPa": null, "kinetic_energy_and_motion": "O 50%, V 46%; bends V₂O₉ groups"}, {"frequency_cm-1": 337, "symmetry": "Eu", "allowed_in": "infrared", "gruneisen_parameter": null, "slope_cm-1_per_GPa": null, "kinetic_energy_and_motion": "O 93%; bends V₂O₉ groups"}, {"frequency_cm-1": 372, "symmetry": "Eg", "allowed_in": "Raman", "gruneisen_parameter": null, "slope_cm-1_per_GPa": null, "kinetic_energy_and_motion": "O 93%; bends V₂O₉ groups"}, {"frequency_cm-1": 383, "symmetry": "Eu", "allowed_in": "infrared", "gruneisen_parameter": null, "slope_cm-1_per_GPa": null, "kinetic_energy_and_motion": "O 94%; bends V₂O₉ groups"}, {"frequency_cm-1": 393, "symmetry": "A2u", "allowed_in": "infrared", "gruneisen_parameter": null, "slope_cm-1_per_GPa": null, "kinetic_energy_and_motion": "O 58%, V 36%"}, {"frequency_cm-1": 420, "symmetry": "Eg", "allowed_in": "Raman", "gruneisen_parameter": null, "slope_cm-1_per_GPa": null, "kinetic_energy_and_motion": "O 85%; bends V₂O₉ groups"}, {"frequency_cm-1": 420, "symmetry": "Eu", "allowed_in": "infrared", "gruneisen_parameter": null, "slope_cm-1_per_GPa": null, "kinetic_energy_and_motion": "O 87%; bends V₂O₉ groups"}, {"frequency_cm-1": 441, "symmetry": "Eu", "allowed_in": "infrared", "gruneisen_parameter": null, "slope_cm-1_per_GPa": null, "kinetic_energy_and_motion": "O 95%; bends V₂O₉ groups"}, {"frequency_cm-1": 443, "symmetry": "Eg", "allowed_in": "Raman", "gruneisen_parameter": null, "slope_cm-1_per_GPa": null, "kinetic_energy_and_motion": "O 95%; bends V₂O₉ groups"}, {"frequency_cm-1": 451, "symmetry": "A1u", "allowed_in": "neither Raman nor infrared", "gruneisen_parameter": null, "slope_cm-1_per_GPa": null, "kinetic_energy_and_motion": "O 79%, V 18%; bends V₂O₉ groups"}, {"frequency_cm-1": 460, "symmetry": "A1g", "allowed_in": "Raman", "gruneisen_parameter": null, "slope_cm-1_per_GPa": null, "kinetic_energy_and_motion": "O 78%, V 20%; bends V₂O₉ groups"}, {"frequency_cm-1": 473, "symmetry": "A2g", "allowed_in": "neither Raman nor infrared", "gruneisen_parameter": null, "slope_cm-1_per_GPa": null, "kinetic_energy_and_motion": "O 90%; bends V₂O₉ groups"}, {"frequency_cm-1": 518, "symmetry": "A2u", "allowed_in": "infrared", "gruneisen_parameter": null, "slope_cm-1_per_GPa": null, "kinetic_energy_and_motion": "O 94%"}, {"frequency_cm-1": 531, "symmetry": "Eg", "allowed_in": "Raman", "gruneisen_parameter": null, "slope_cm-1_per_GPa": null, "kinetic_energy_and_motion": "O 91%; stretches V–O antisymmetrically"}, {"frequency_cm-1": 538, "symmetry": "Eu", "allowed_in": "infrared", "gruneisen_parameter": null, "slope_cm-1_per_GPa": null, "kinetic_energy_and_motion": "O 97%; bends V₂O₉ groups"}, {"frequency_cm-1": 546, "symmetry": "Eg", "allowed_in": "Raman", "gruneisen_parameter": null, "slope_cm-1_per_GPa": null, "kinetic_energy_and_motion": "O 80%, V 19%; stretches V–O antisymmetrically"}, {"frequency_cm-1": 557, "symmetry": "Eu", "allowed_in": "infrared", "gruneisen_parameter": null, "slope_cm-1_per_GPa": null, "kinetic_energy_and_motion": "O 74%, V 26%; stretches V–O antisymmetrically"}, {"frequency_cm-1": 562, "symmetry": "Eg", "allowed_in": "Raman", "gruneisen_parameter": null, "slope_cm-1_per_GPa": null, "kinetic_energy_and_motion": "O 63%, V 37%; stretches V–O antisymmetrically"}, {"frequency_cm-1": 575, "symmetry": "Eu", "allowed_in": "infrared", "gruneisen_parameter": null, "slope_cm-1_per_GPa": null, "kinetic_energy_and_motion": "O 62%, V 38%; stretches V–O antisymmetrically"}, {"frequency_cm-1": 608, "symmetry": "A2g", "allowed_in": "neither Raman nor infrared", "gruneisen_parameter": null, "slope_cm-1_per_GPa": null, "kinetic_energy_and_motion": "O 82%, V 17%; stretches V–O"}, {"frequency_cm-1": 623, "symmetry": "A1g", "allowed_in": "Raman", "gruneisen_parameter": null, "slope_cm-1_per_GPa": null, "kinetic_energy_and_motion": "O 92%; stretches V–O symmetrically"}, {"frequency_cm-1": 624, "symmetry": "A1u", "allowed_in": "neither Raman nor infrared", "gruneisen_parameter": null, "slope_cm-1_per_GPa": null, "kinetic_energy_and_motion": "O 92%; stretches V–O symmetrically"}, {"frequency_cm-1": 672, "symmetry": "A2u", "allowed_in": "infrared", "gruneisen_parameter": null, "slope_cm-1_per_GPa": null, "kinetic_energy_and_motion": "O 100%; stretches V–O"}, {"frequency_cm-1": 724, "symmetry": "A2g", "allowed_in": "neither Raman nor infrared", "gruneisen_parameter": null, "slope_cm-1_per_GPa": null, "kinetic_energy_and_motion": "O 91%; stretches V–O symmetrically"}, {"frequency_cm-1": 740, "symmetry": "A1u", "allowed_in": "neither Raman nor infrared", "gruneisen_parameter": null, "slope_cm-1_per_GPa": null, "kinetic_energy_and_motion": "O 92%; stretches V–O symmetrically"}, {"frequency_cm-1": 743, "symmetry": "A1g", "allowed_in": "Raman", "gruneisen_parameter": null, "slope_cm-1_per_GPa": null, "kinetic_energy_and_motion": "O 92%; stretches V–O symmetrically"}], "bulk_modulus_GPa": 98, "percent_change_of_axes_for_1_percent_of_volume": {"a": 0.24, "c": 0.53}}, "ground_state": {"method": "r²SCAN", "program": "dft", "energy_above_hull_meV_per_atom": 233, "magnetic_order": "none"}, "notes_on_the_results": {"notes": ["An imaginary frequency means that in r²SCAN the crystal would distort along that vibration. Moving the atoms along the vibration at 61i cm⁻¹ would lower the space group to Cc or C2, or further, depending on how its components are combined.", "No shift counts as a value, since the structure is unstable as calculated.", "Its harmonic spectrum, by frozen waves, has a mode of 86i cm⁻¹ at M, so the crystal may distort at 0 K, and all of this is for the undistorted structure."]}, "run_times": {"this_property": ["r²SCAN relaxation in a fixed cell, 5 runs (30 atoms, 144 k-points): from 14 s (1 step) to 33 s (6 steps) on 16 vCPUs (AMD EPYC), summing to 2.1 min.", "r²SCAN DFPT Γ-point phonons with their ground state, 3 runs (30 atoms, 50 k-points): 45 to 90 s each on 16 vCPUs, summing to 3.0 min.", "Together these used 82 vCPU-minutes."]}}